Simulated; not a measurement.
{"formula": "MgNiIn", "space_group": "Fddd", "property": "relaxed structure and formation energy", "method": {"name": "r²SCAN", "program": "dft", "known_error": "On alloys and other crystals with few anions or none in our tests, it missed measured formation enthalpies by 0.05 eV per atom and volumes by 1.5% on average. Its competing phases and elements may have used any of our builds. Put on one zero, their energies agreed within 0.13 meV per atom in nine of ten, but about one magnetic run in fifty ended in another state."}, "notes": ["A learned potential took the relaxation's first steps, and DFT finished it. No distortion of lower symmetry was looked for, except any that an order of spins or orbitals brings, so the crystal may be unstable against one.", "The hull is built from a list of measured and predicted phases of these elements, in the same method. Most of those were relaxed by a learned potential and then loosely by DFT, which in a few left the potential's cell as it was.", "In our tests the cohesive energies of 22 transition metals missed by 0.4 eV per atom on average, and a compound carries its elements' errors in proportion.", "The states at the Fermi level are averaged over about 0.1 eV.", "The formation energy is relative to hcp Mg, ferromagnetic fcc Ni and tetragonal In.", "Our list of phases has no other structure of this formula, so none was compared."], "values": {"formation_energy_eV_per_atom": -0.218, "energy_above_hull_meV_per_atom": 0, "cohesive_energy_eV_per_atom": 3.14, "band_gap_eV": 0.0, "states_at_fermi_level_per_eV_per_atom": 0.25, "unenhanced_sommerfeld_coefficient_mJ_per_K2_per_mol_of_atoms": 0.58, "density_g_per_cm3": 6.39, "volume_Å3_per_atom": 17.15, "magnetic_order": "none", "dimensions_of_bonding": 3, "is_polar": false, "nearest_neighbours_Å": {"Ni–Ni": 2.59, "Mg–Ni": 2.66, "Ni–In": 2.66}, "neighbours": {"Mg": "4 Ni (2 at 2.66 and 2 at 2.71 Å), 3 Mg (1 at 2.89 and 2 at 3.02 Å) and 8 In (4 at 3.30, 2 at 3.32 and 2 at 3.43 Å)", "Ni": "2 Ni at 2.59 Å, 4 Mg (2 at 2.66 and 2 at 2.71 Å) and 4 In (2 at 2.66 and 2 at 2.67 Å)", "In": "4 Ni (2 at 2.66 and 2 at 2.67 Å), 3 In (2 at 2.96 and 1 at 3.05 Å) and 8 Mg (4 at 3.30, 2 at 3.32 and 2 at 3.43 Å)"}, "lowest_mixture_of_other_formulas": [{"formula": "MgNi2In2", "space_group": "P-3m1", "share_of_atoms": 0.556, "formation_energy_eV_per_atom": -0.215, "structure_is_by_analogy": true}, {"formula": "Mg2NiIn", "space_group": "P6_3/mmc", "share_of_atoms": 0.444, "formation_energy_eV_per_atom": -0.171, "structure_is_from": "OQMD"}], "energy_above_that_mixture_meV_per_atom": -22}, "structure": {"origin_choice": 2, "cell": {"a": 5.083, "b": 9.035, "c": 17.924}, "sites": [["Mg", "16f", 0.125, 0.2849, 0.125], ["Ni", "16g", 0.125, 0.125, 0.2531], ["In", "16g", 0.125, 0.125, 0.54]], "relaxed_in": "r²SCAN", "before_relaxation": {"source": "a calculated one from the Alexandria database", "space_group": "Fddd", "origin_choice": 2, "cell": {"a": 5.152, "b": 9.128, "c": 18.08}, "sites": [["Mg", "16f", 0.125, 0.2855, 0.125], ["Ni", "16g", 0.125, 0.125, 0.2531], ["In", "16g", 0.125, 0.125, 0.5401]]}}, "notes_on_the_results": {"notes": ["The relaxed crystal is itself among the listed phases, one from Alexandria.", "No lower state came from starting with parallel spins.", "Its electrons could fill whole bands, but these overlap the next by at least 0.88 eV."]}, "run_times": {"relaxation_and_ground_state": ["The learned potential PET-OMat, first guess at the structure, which DFT may not use (12 atoms): 13 s on 4 vCPUs (AMD EPYC).", "r²SCAN single point, 5 runs (12 atoms): from 14 s (160 k-points, spin-polarised, light settings) to 62 s (480 k-points) on 4 vCPUs, summing to 2.2 min.", "r²SCAN relaxation (12 atoms, 240 k-points, 6 steps): 24 s on 4 vCPUs (Intel Xeon 6975P-C).", "r²SCAN single point with band energies (12 atoms, 320 k-points, bands at 229 k-points): 46 s on 4 vCPUs (Intel Xeon 6975P-C).", "Together these used 14 vCPU-minutes."]}}